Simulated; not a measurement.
{"formula": "Ni2PdF6", "space_group": "P4_2/mnm", "property": "altermagnetism and spin splitting", "method": {"name": "r²SCAN+U (U = 2.4 eV on Ni)", "program": "dft", "known_error": "Its classing of a given order agreed with a second analysis for all 137 antiferromagnets in our tests, and r²SCAN overstated the largest splitting by 40% in the one metal that we set against photoemission (Yang et al., arXiv:2405.12575)."}, "notes": ["The remaining notes are on the crystal's structure and ground state.", "r²SCAN+U can choose the wrong magnetic order, or give one to a crystal that really has none."], "caution": "The crystal's structure or ground state is in some doubt; see the notes after the results.", "values": {"is_altermagnet": true, "largest_spin_moment_within_a_sphere_μB": 1.74, "wave_type": "d", "mean_splitting_in_the_top_1_eV_of_filled_states_eV": 0.049, "mean_splitting_in_the_bottom_1_eV_of_empty_states_eV": 0.069, "largest_splitting_in_those_filled_states_eV": 0.215, "is_clearly_below_other_sorts_of_order": true, "best_other_order_less_best_altermagnet_meV_per_magnetic_atom": 4.3}, "structure": {"cell": {"a": 4.788, "c": 9.483}, "sites": [["Ni", "4e", 0, 0, 0.3327], ["Pd", "2a", 0, 0, 0], ["F", "4f", 0.3166, 0.3166, 0], ["F", "8j", 0.296, 0.296, 0.3226]], "relaxed_in": "r²SCAN+U (U = 2.4 eV on Ni)", "starting_structure": "a calculated one from the Alexandria database"}, "ground_state": {"method": "r²SCAN+U", "program": "dft", "energy_above_hull_meV_per_atom": 16, "magnetic_order": "antiferromagnetic"}, "notes_on_the_results": {"notes": ["In the calculated order, spins are parallel out to 3.17 Å, and opposed in all of the Ni–Ni pairs at 3.73 Å and in all of the Ni–Pd pairs at 3.74 Å. The real crystal's pattern can be another.", "It is an altermagnet, of d-wave type. No translation or inversion takes one spin's atoms to the other's, but a fourfold screw rotation does. So the two spins' bands are split, with a sign that changes across two surfaces through Γ. Of the orders that were searched, the best that isn't an altermagnet lies 8 meV per Ni or Pd atom higher. That compares the best order of each sort on the structure and k-points of the search's rougher runs, and so leaves out what each gains by relaxing. An order that alternates from cell to cell is no altermagnet. For each of the 5 distinct ways to double the cell, the one that is most like this order was also run, with no atom moved from this order's own relaxed structure. The lowest of those, which alternates across the (001) planes, lies 4.3 meV per Ni or Pd atom higher. The energy that is given for the best other order counts the lowest of the doubled cells too.", "The splittings leave out spin–orbit coupling, and are between each band and the same band of the other spin at its k-point. A mean splitting is over a mesh of 1,009 k-points that is skewed to keep off the planes where symmetry allows no splitting. The largest splitting found in the top 1 eV of the filled states is 0.21 eV, between −0.40 and −0.19 eV from the valence top, at a point near k = (0.26, 0.25, 0.32). Bands are paired in order of energy, which understates a splitting where they cross. Here k is in the reciprocal axes of the conventional cell.", "The remaining notes are on the crystal's structure and ground state.", "The crystal has moments on Pd, which has no U, and in our tests on such compounds the gap in r²SCAN+U was typically a third of HSE06's."]}, "run_times": {"this_property": ["r²SCAN+U single point with band energies, 2 runs (18 atoms, 192 k-points, bands at 252 k-points, spin-polarised): 30 to 32 s each on 16 vCPUs (AMD EPYC).", "r²SCAN+U single point, 6 runs (spin-polarised): from 11 s (18 atoms, 128 k-points) to 35 s (36 atoms, 64 k-points) on 16 vCPUs (AMD EPYC), summing to 2.4 min.", "Together these used 55 vCPU-minutes."]}}